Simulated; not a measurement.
{"formula": "C18H12F4", "space_group": "P-1", "property": "band gap under pressure", "method": {"name": "r²SCAN+rVV10, from cells of slightly less and more volume with the shape and atoms relaxed, at 0 K", "program": "dft", "known_error": "In our tests of r²SCAN on nine mostly stiff crystals without moments, the gap's dE/d ln V was on average 1.0 eV from the measured one and its dE/dP 7 meV per GPa, though a soft crystal's error per GPa can be many times that."}, "notes": ["Its molecules, chains or layers are only weakly bound to one another, so the modulus, and any slope per GPa, is rough."], "caution": "The crystal's structure or ground state is in some doubt; see the notes after the results.", "values": {"gap_slope_with_pressure_meV_per_GPa": -123, "gap_slope_with_log_volume_eV": 1.46, "least_direct_gap_slope_with_log_volume_eV": 1.12, "hydrostatic_bulk_modulus_GPa": 11.8}, "structure": {"cell": {"a": 6.857, "b": 6.826, "c": 7.645, "alpha": 82.14, "beta": 68.59, "gamma": 83.34}, "sites": [["C", "2i", 0.0111, 0.4618, 0.2257], ["C", "2i", 0.0275, 0.7717, 0.3442], ["C", "2i", 0.1071, 0.2822, 0.1395], ["C", "2i", 0.1241, 0.6004, 0.2626], ["C", "2i", 0.1876, 0.1931, 0.61], ["C", "2i", 0.205, 0.4904, 0.7257], ["C", "2i", 0.3088, 0.3219, 0.6431], ["C", "2i", 0.3085, 0.2102, 0.1077], ["C", "2i", 0.3995, 0.0374, 0.0145], ["H", "2i", 0.0083, 0.2006, 0.0962], ["H", "2i", 0.116, 0.8779, 0.371], ["H", "2i", 0.2927, 0.5737, 0.2239], ["H", "2i", 0.3022, 0.9614, 0.964], ["H", "2i", 0.4095, 0.2849, 0.1545], ["H", "2i", 0.476, 0.29, 0.6094], ["F", "2i", 0.2822, 0.025, 0.5334], ["F", "2i", 0.3207, 0.6153, 0.7629]], "relaxed_in": "r²SCAN+rVV10", "starting_structure": "a measured one from the Crystallography Open Database"}, "ground_state": {"method": "r²SCAN+rVV10", "program": "dft", "energy_above_hull_meV_per_atom": 247, "band_gap_eV": 1.63, "magnetic_order": "none"}, "notes_on_the_results": {"notes": ["With 2% less and more volume (steps of 0.02 in ln V), and the shape and atoms relaxed, the pressure changes by +0.26 and −0.21 GPa, which is a bulk modulus of 11.8 GPa. Each 1% of volume changes a by 0.23%, b by 0.33% and c by 0.45%, and the angles too.", "The r²SCAN+rVV10 gap changes by −29 meV when squeezed and by +29 meV when stretched, so dE/d ln V is 1.46 eV and dE/dP is −123.3 meV per GPa.", "The least direct gap changes by −23 meV when squeezed and by +22 meV when stretched, so its dE/d ln V is 1.12 eV and its dE/dP is −94.7 meV per GPa.", "The remaining notes are on the crystal's structure and ground state.", "Its volume ends 7% smaller and its cell's b ends 8% shorter than in the measured structure from which it began. The calculation leaves out thermal and zero-point expansion.", "In our tests on crystals of molecules, so narrow a gap in r²SCAN+rVV10 was typically 25 to 40% narrower than HSE06's, which may itself be too narrow."]}, "run_times": {"this_property": ["r²SCAN+rVV10 relaxation in a fixed cell, 11 runs (34 atoms, 120 k-points): from 16 s (6 steps) to 81 s (9 steps) on 16 vCPUs, summing to 8.4 min.", "r²SCAN+rVV10 single point with band energies, 3 runs (34 atoms, 36 k-points): from 12 s to 24 s (both of those: bands at 90 k-points) on 16 vCPUs (Intel Xeon), summing to 52 s.", "Together these used 2.5 vCPU-hours."]}}